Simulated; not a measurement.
{"formula": "KZnPuBr6", "space_group": "P-31c", "property": "electric field gradients and quadrupole couplings", "method": {"name": "r²SCAN+U (U = 1 eV on Pu)", "program": "dft", "known_error": "In our tests on 74 crystals, none a known magnet or with a U, 83 quadrupole couplings lay typically 10% from the measured ones, but small ones can be far off, and in four salts with nearly degenerate d orbitals Fe's Mössbauer splittings were mostly 1.6 to 3 times too large."}, "notes": ["The gradients are for atoms at rest. Vzz is the tensor's principal value of largest size. A coupling is the size of eQVzz/h, for the isotope's tabulated quadrupole moment Q (Stone, IAEA, INDC(NDS)-0833, 2021).", "Spin–orbit coupling is left out, which can move the gradients at and beside Pu. In our tests it moved some heavy elements' by next to nothing, and Bi's in Bi₂Se₃ by over half.", "The remaining notes are on the crystal's structure and ground state.", "With spin–orbit coupling a gap in r²SCAN+U is usually too narrow, so it needn't be nearer the real one than the gap without.", "r²SCAN+U can choose the wrong magnetic order, or give one to a crystal that really has none."], "caution": "The crystal's structure or ground state is in some doubt; see the notes after the results.", "structure": {"cell": {"a": 7.177, "c": 14.145}, "sites": [["K", "2b", 0, 0, 0], ["Zn", "2c", "1/3", "2/3", 0.25], ["Pu", "2d", "2/3", "1/3", 0.25], ["Br", "12i", 0.0267, 0.379, 0.1403]], "relaxed_in": "r²SCAN+U (U = 1 eV on Pu)", "starting_structure": "a calculated one from the Alexandria database"}, "values": {"sites": {"K": {"Vzz_1e21_V_per_m2": -0.44, "asymmetry": 0.14, "isotope": "39K", "quadrupole_coupling_size_MHz": 0.647, "highest_NQR_line_MHz": 0.325}, "Zn": {"Vzz_1e21_V_per_m2": -0.35, "asymmetry": 0.52, "isotope": "67Zn", "quadrupole_coupling_size_MHz": 1.02, "highest_NQR_line_MHz": 0.293}, "Pu": {"Vzz_1e21_V_per_m2": null}, "Br": {"Vzz_1e21_V_per_m2": -13.9, "asymmetry": 0.72, "isotope": "79Br", "quadrupole_coupling_size_MHz": 103, "highest_NQR_line_MHz": 56.0}}}, "ground_state": {"method": "r²SCAN+U", "program": "dft", "energy_above_hull_meV_per_atom": 57, "magnetic_order": "ferromagnetic", "kind_of_order_is_decided_in_this_method": false}, "notes_on_the_results": {"notes": ["In 10²¹ V/m², Vzz comes out as +12.8 (asymmetry 0.35) at Pu. That isn't given as a value, since the f shell may be partly filled, and this calculation can't be relied on for which of its orbitals are filled.", "By Löwdin's projections, Br's p orbital along the axis of Vzz holds 1.89 electrons, and the two across it 1.80 each on average. These counts move charge from anions to cations, so they compare only between sites with like neighbours, and to about 0.03 electron. In our tests an imbalance of under 0.2 electron followed the gradient poorly.", "The gradients are those of the magnetic state, whose order, uneven filling of the orbitals or slight distortion can give a site a gradient or an asymmetry that the structure's symmetry forbids. Where it makes a site's atoms differ, the largest is given. Vzz runs from ±12.8 to 13.9 at Br. An NQR line leaves out the hyperfine field of that order, which would split it.", "The remaining notes are on the crystal's structure and ground state.", "The ground state's moments on plutonium are the spins alone, without the orbital moments that spin–orbit coupling brings. The real moments on plutonium, and their order, may be quite different, or they may vanish.", "The magnetic order is undecided, since the lowest states are too close to rank with confidence. The spins lie 7.2 Å or more apart and hardly couple, so they would be paramagnetic at all but the lowest temperatures.", "An order of the f orbitals shifts atoms by up to 0.02 Å, which is averaged out in the structure that is given.", "The electrons with a U may settle in several states, and this is the lowest that a search found in this cell."]}, "run_times": {"this_property": ["r²SCAN+U single point with electric field gradients (18 atoms, 75 k-points, spin-polarised): 60 s on 16 vCPUs (Intel Xeon).", "r²SCAN+U single point (18 atoms, 75 k-points, spin-polarised): 97 s on 16 vCPUs (Intel Xeon).", "Together these used 42 vCPU-minutes."]}}